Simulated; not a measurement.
{"formula": "Cu2MnIn", "space_group": "Fm-3m", "property": "relaxed structure and ground state", "method": {"name": "r²SCAN", "program": "VASP 6.6.1", "in_general": "The crystal is relaxed with density functional theory in VASP, a plane-wave PAW code, using r²SCAN, a meta-GGA functional, with spin. DFT starts from a learned potential's guess (PET-MAD or PET-OMat) where that lies near the starting structure, and from the starting structure too where the guess goes far. A few collinear magnetic orders are tried wherever a moment survives, and the relaxation keeps the starting symmetry unless such an order lowers it. All this is at 0 K, for perfectly ordered crystals, without zero-point energy, spin–orbit coupling, a Hubbard U or long-range dispersion forces. VASP gives the energies, forces and stresses, and our own optimiser moves the atoms and the cell, with the stress corrected for the finite cutoff.", "caveats": ["In our tests r²SCAN made most magnetic metals' net moments too large, a few by over half. A weak moment can be several times too large, and even a large one may not be real."]}, "notes": ["In our tests r²SCAN made most magnetic metals' net moments too large, a few by over half. A weak moment can be several times too large, and even a large one may not be real."], "structure": {"cell": {"a": 6.174}, "sites": [["Cu", "8c", 0.25, 0.25, 0.25], ["Mn", "4a", 0, 0, 0], ["In", "4b", 0.5, 0.5, 0.5]], "relaxed_in": "r²SCAN", "starting_structure": "a measured one from the Crystallography Open Database", "before_relaxation": {"space_group": "Fm-3m", "cell": {"a": 6.187}, "sites": [["Cu", "8c", 0.25, 0.25, 0.25], ["Mn", "4a", 0, 0, 0], ["In", "4b", 0.5, 0.5, 0.5]]}}, "values": {"volume_Å3_per_atom": 14.71, "density_g_per_cm3": 8.38, "formation_energy_eV_per_atom": -0.056, "cohesive_energy_eV_per_atom": 3.41, "band_gap_eV": 0.0, "magnetic_order": "ferromagnetic", "net_spin_moment_μB_per_formula_unit": 4.06, "largest_atomic_spin_moment_μB": 3.99}, "measured": ["Measured at an unlisted temperature: a = 6.187 Å (Physica Status Solidi, Sectio A: Applied Research 3, 959, 1970; COD 1524976). The relaxed volume is 0.6% smaller."], "notes_on_the_results": {"notes": ["Relaxed Cu₂MnIn: space group Fm-3m, 4 atoms in the primitive cell, 14.71 Å³ per atom, 8.38 g/cm³", "Neighbours: Cu has 4 Mn at 2.67 Å, 4 In at 2.67 Å and 6 Cu at 3.09 Å. Mn has 8 Cu at 2.67 Å and 6 In at 3.09 Å. In has 8 Cu at 2.67 Å and 6 Mn at 3.09 Å.", "Formation energy: −0.056 eV per atom, from fcc Cu (space group Fm-3m), antiferromagnetic δ-Mn (space group Im-3m, lower in r²SCAN than its usual form) and tetragonal In (space group I4/mmm).", "Cohesive energy: 3.41 eV per atom, from free atoms. The elements' own are Cu 3.89, Mn 3.23, In 2.40. These all leave out spin–orbit coupling, which usually lowers a free atom's energy more than a bound one's, and so would probably lower the crystal's cohesive energy by up to about 0.05 eV per atom.", "Magnetism: ferromagnetic, with a net moment of 4.06 μB per formula unit (μ₀M = 0.803 T). The moments within atomic spheres, whose radii are about 0.4 of each atom's shortest bond and so grow with it, are Mn 3.99, In −0.04 μB.", "This is the lowest state found from five collinear starts. On the structure relaxed from parallel spins, rougher runs with fewer k-points give the states these energies in meV per Mn, by the share of Mn–Mn pairs that are opposed: parallel, 0; 2/3 at 4.36 Å and none at 6.17 Å, +27; 1/3 at 4.36 Å and 1/3 at 6.17 Å, +65; 2/3 at 4.36 Å and 1/3 at 6.17 Å, +142. With each relaxed and with the full k-points, the best other state lies 54 meV per Mn higher. The list leaves out further states, from +144 up.", "Band gap (r²SCAN): none, so it is a metal. The density of states at the Fermi level, averaged over about 0.1 eV, is 0.33 per eV per atom. Its spin polarisation is 22%, in favour of the minority spin."]}, "run_times": {"this_calculation": ["VASP, r²SCAN single point, 5 runs (spin-polarised, light settings): from 34 s (4 atoms, 5×5×5 k-mesh) to 3.9 min (8 atoms, 256 k-points) on 4 vCPUs (Intel Xeon), summing to 10 min.", "VASP, r²SCAN single point, 5 runs (spin-polarised): from 4.8 min (16 atoms, 128 k-points, light settings) to 13 min (8 atoms, 392 k-points) on 16 vCPUs, summing to 41 min.", "The learned potential PET-OMat, finite-difference Hessian to precondition DFT's relaxation, 5 runs: from 5 s (4 atoms) to 10 s (8 atoms) on 4 vCPUs (AMD EPYC), summing to 35 s.", "VASP, r²SCAN relaxation (4 atoms, 7×7×7 k-mesh, spin-polarised, 2 steps): 2.5 min on 4 vCPUs (Intel Xeon).", "VASP, r²SCAN relaxation, 5 runs (spin-polarised): from 7.1 min (8 atoms, 864 k-points, 2 steps) to 26 min (8 atoms, 392 k-points, 3 steps) on 16 vCPUs, summing to 68 min.", "VASP, r²SCAN single point with band energies (4 atoms, 12×12×12 k-mesh, bands at 72 k-points, spin-polarised): 2.4 min on 16 vCPUs (AMD EPYC).", "Together these used 31 vCPU-hours."]}}